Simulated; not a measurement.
{"formula": "Tl2PrSmS4", "space_group": "P2/m", "property": "Bader charges", "method": {"name": "r²SCAN+rVV10, with Bader's analysis of the density", "program": "our DFT code", "known_error": "In our tests on ten compounds of lanthanides with 4f in the core, our DFT code's charge on the lanthanide was 0.03 to 0.08 e higher than VASP's, and no other element's differed by more."}, "notes": ["A Bader charge is not an oxidation state: in a salt it's usually smaller, and in an alloy it also counts how the atoms share the space.", "Our own script averages the atoms' charges, and gives any maximum of the density on a bond between two like atoms of a non-metal or metalloid to those atoms.", "The values leave out spin–orbit coupling.", "The remaining notes are on the crystal's structure and ground state.", "Pr and Sm are calculated as trivalent, with their 4f electrons held in the core, so those moments and levels are left out. Their PAW files are pslibrary's, regenerated with an added f projector that was set by agreement with VASP.", "Sm's empty 4f level may really lie below the conduction band, and narrow the gap.", "The gap in r²SCAN+rVV10 is typically 20 to 30% too narrow, by our tests.", "The ground state's values with spin–orbit coupling are our DFT code's without it, plus the changes that VASP finds in r²SCAN, since our DFT code can't add it with our PAW files that hold 4f electrons in the core."], "values": {"mean_charges_e": {"Tl": 0.61, "Pr": 1.95, "Sm": 1.94, "S": -1.28}, "mean_basin_volumes_Å3": {"Tl": 30.3, "Pr": 19.8, "Sm": 18.0, "S": 30.4}}, "structure": {"cell": {"a": 7.159, "b": 4.132, "c": 7.805, "beta": 107.79}, "sites": [["Tl", "1a", 0, 0, 0], ["Tl", "1e", 0.5, 0.5, 0], ["Pr", "1f", 0, 0.5, 0.5], ["Sm", "1g", 0.5, 0, 0.5], ["S", "2m", 0.2412, 0, 0.708], ["S", "2n", 0.2698, 0.5, 0.2943]], "relaxed_in": "r²SCAN+rVV10", "starting_structure": "a calculated one from the Alexandria database"}, "ground_state": {"method": "r²SCAN+rVV10", "program": "our DFT code", "energy_above_hull_meV_per_atom": 2, "magnetic_order_without_4f_moments": "none"}, "run_times": {"this_property": ["Our DFT code, r²SCAN+rVV10 single point with Bader charges (8 atoms, 168 k-points): 28 s on 4 vCPUs (Intel Xeon)."]}}